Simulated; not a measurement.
{"series": "infrared bands: dissociative adsorption, as the face changes (reaction: Si₂H₆(g) → Si₂H₅* + H*; crystal: Si; cover of the other sites: none)", "what_changes": "the face", "about": "These values are gathered from the members' own records, and the series may have further members that aren't given here. A pair of members is compared in the methods that have both. The methods disagree on it if two put it in opposite orders, each by more than any stated margin, and it's otherwise too close to tell if one is within that margin. Signs are counted likewise. A percentage is null where the mean size is within the margin. Agreement between methods doesn't show that they're right.", "quantities": [{"quantity": "the harmonic wavenumber of the mean M–H stretch of MH₂, after the step, in cm⁻¹", "methods_and_checks": ["Plane-wave PAW DFT on slabs in VASP 6.6.1, with each method's force constants at its own minimum, for the atoms around the named group alone. In the quantity's name, M stands for an added group's central atom, A for one of the face's own atoms other than C, N, O or a chalcogen, and Hal for a halogen. A mean is over r²SCAN+rVV10's modes of that motion, by our code's assignment, whatever their phase or intensity, so neither it nor a highest mode need be where a member's band peaks. The other methods' modes are matched to those. Anharmonicity, which these values lack, lowers a stretch of H by about 4%, or more if it's hydrogen-bonded. Against 31 measured bands of groups on semiconductors, r²SCAN+rVV10's wavenumbers (with anharmonicity for stretches of H, and otherwise harmonic) are a median 0.6% off, or 12 cm⁻¹, with 12 too high. 30 are within 6%, and the worst is 7% off. Of 23 differences of 20 cm⁻¹ or more between like bands, 23 have the right sign, and their median error is 30%. That passed our marks, which were a median of 2.5%, nine in ten within 6%, four signs in five, and differences to 50%."], "members": [{"member": "(001)-2×1, at the two atoms of one dimer (bare Si and bare Si)", "note": "Here it mixes the Si–H stretch of SiH₂ on two Si (50%) and the Si–H stretch of SiH₂ on Si (50%).", "r²SCAN+rVV10": 2196.0, "rev-vdW-DF2": 2123.0, "PBEsol": 2119.0}, {"member": "(111)-2×2 with adatoms, at an adatom and the nearest rest atom (bare Si and bare Si)", "note": "Here it's the mean Si–H stretch of SiH₂ on two Si.", "r²SCAN+rVV10": 2172.0, "rev-vdW-DF2": 2099.0, "PBEsol": 2109.0}], "agreement": {"margin": 10.0, "all methods": {"on_each_member's_sign": {"agree": 2, "disagree": 0}, "on_each_pair's_order": {"agree": 0, "disagree": 0, "too_close_to_tell": 1}}, "rev-vdW-DF2 against r²SCAN+rVV10": {"on_each_member's_sign": {"agree": 2, "disagree": 0}, "on_each_pair's_order": {"agree": 1, "disagree": 0}, "mean_difference": -73.0, "mean_absolute_difference_as_percent_of_the_mean_size": 3.3, "mean_absolute_difference_in_changes_between_members_as_percent_of_their_mean_size": 0.0}, "PBEsol against r²SCAN+rVV10": {"on_each_member's_sign": {"agree": 2, "disagree": 0}, "on_each_pair's_order": {"agree": 0, "disagree": 0, "too_close_to_tell": 1}, "mean_difference": -70.0, "mean_absolute_difference_as_percent_of_the_mean_size": 3.2, "mean_absolute_difference_in_changes_between_members_as_percent_of_their_mean_size": 58.3}}}, {"quantity": "the harmonic wavenumber of the mean A–H stretch of AH, after the step, in cm⁻¹", "methods_and_checks": ["Plane-wave PAW DFT on slabs in VASP 6.6.1, with each method's force constants at its own minimum, for the atoms around the named group alone. In the quantity's name, M stands for an added group's central atom, A for one of the face's own atoms other than C, N, O or a chalcogen, and Hal for a halogen. A mean is over r²SCAN+rVV10's modes of that motion, by our code's assignment, whatever their phase or intensity, so neither it nor a highest mode need be where a member's band peaks. The other methods' modes are matched to those. Anharmonicity, which these values lack, lowers a stretch of H by about 4%, or more if it's hydrogen-bonded. Against 31 measured bands of groups on semiconductors, r²SCAN+rVV10's wavenumbers (with anharmonicity for stretches of H, and otherwise harmonic) are a median 0.6% off, or 12 cm⁻¹, with 12 too high. 30 are within 6%, and the worst is 7% off. Of 23 differences of 20 cm⁻¹ or more between like bands, 23 have the right sign, and their median error is 30%. That passed our marks, which were a median of 2.5%, nine in ten within 6%, four signs in five, and differences to 50%."], "members": [{"member": "(001)-2×1, at the two atoms of one dimer (bare Si and bare Si)", "note": "Here it's the mean Si–H stretch of SiH on three Si.", "r²SCAN+rVV10": 2152.0, "rev-vdW-DF2": 2073.0, "PBEsol": 2086.0}, {"member": "(111)-2×2 with adatoms, at an adatom and the nearest rest atom (bare Si and bare Si)", "note": "Here it's the mean Si–H stretch of SiH on four Si.", "r²SCAN+rVV10": 2119.0, "rev-vdW-DF2": 2041.0, "PBEsol": 2054.0}], "agreement": {"margin": 10.0, "all methods": {"on_each_member's_sign": {"agree": 2, "disagree": 0}, "on_each_pair's_order": {"agree": 1, "disagree": 0}}, "rev-vdW-DF2 against r²SCAN+rVV10": {"on_each_member's_sign": {"agree": 2, "disagree": 0}, "on_each_pair's_order": {"agree": 1, "disagree": 0}, "mean_difference": -78.5, "mean_absolute_difference_as_percent_of_the_mean_size": 3.7, "mean_absolute_difference_in_changes_between_members_as_percent_of_their_mean_size": 3.0}, "PBEsol against r²SCAN+rVV10": {"on_each_member's_sign": {"agree": 2, "disagree": 0}, "on_each_pair's_order": {"agree": 1, "disagree": 0}, "mean_difference": -65.5, "mean_absolute_difference_as_percent_of_the_mean_size": 3.1, "mean_absolute_difference_in_changes_between_members_as_percent_of_their_mean_size": 3.0}}}, {"quantity": "the harmonic wavenumber of the mean scissor of MH₂, after the step, in cm⁻¹", "methods_and_checks": ["Plane-wave PAW DFT on slabs in VASP 6.6.1, with each method's force constants at its own minimum, for the atoms around the named group alone. In the quantity's name, M stands for an added group's central atom, A for one of the face's own atoms other than C, N, O or a chalcogen, and Hal for a halogen. A mean is over r²SCAN+rVV10's modes of that motion, by our code's assignment, whatever their phase or intensity, so neither it nor a highest mode need be where a member's band peaks. The other methods' modes are matched to those. Anharmonicity, which these values lack, lowers a stretch of H by about 4%, or more if it's hydrogen-bonded. Against 31 measured bands of groups on semiconductors, r²SCAN+rVV10's wavenumbers (with anharmonicity for stretches of H, and otherwise harmonic) are a median 0.6% off, or 12 cm⁻¹, with 12 too high. 30 are within 6%, and the worst is 7% off. Of 23 differences of 20 cm⁻¹ or more between like bands, 23 have the right sign, and their median error is 30%. That passed our marks, which were a median of 2.5%, nine in ten within 6%, four signs in five, and differences to 50%."], "members": [{"member": "(001)-2×1, at the two atoms of one dimer (bare Si and bare Si)", "note": "Here it mixes the scissor of SiH₂ on two Si (51%) and the scissor of SiH₂ on Si (49%).", "r²SCAN+rVV10": 904.0, "rev-vdW-DF2": 873.0, "PBEsol": 853.0}, {"member": "(111)-2×2 with adatoms, at an adatom and the nearest rest atom (bare Si and bare Si)", "note": "Here it's the mean scissor of SiH₂ on two Si.", "r²SCAN+rVV10": 909.0, "rev-vdW-DF2": 879.0, "PBEsol": 854.0}], "agreement": {"margin": 10.0, "all methods": {"on_each_member's_sign": {"agree": 2, "disagree": 0}, "on_each_pair's_order": {"agree": 0, "disagree": 0, "too_close_to_tell": 1}}, "rev-vdW-DF2 against r²SCAN+rVV10": {"on_each_member's_sign": {"agree": 2, "disagree": 0}, "on_each_pair's_order": {"agree": 0, "disagree": 0, "too_close_to_tell": 1}, "mean_difference": -30.5, "mean_absolute_difference_as_percent_of_the_mean_size": 3.4, "mean_absolute_difference_in_changes_between_members_as_percent_of_their_mean_size": null}, "PBEsol against r²SCAN+rVV10": {"on_each_member's_sign": {"agree": 2, "disagree": 0}, "on_each_pair's_order": {"agree": 0, "disagree": 0, "too_close_to_tell": 1}, "mean_difference": -53.0, "mean_absolute_difference_as_percent_of_the_mean_size": 5.8, "mean_absolute_difference_in_changes_between_members_as_percent_of_their_mean_size": null}}}]}